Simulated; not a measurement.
{"formula": "BaVS3", "space_group": "P6_3/mmc", "property": "band gap", "method": {"name": "HSE06, without phonons or spin–orbit coupling", "program": "dft", "known_error": "In our tests HSE06 left no gap in two magnets that are measured to have one of about 1 eV or more."}, "notes": ["The calculation keeps the crystal's symmetry, so it could miss a gap that needs orbitals or charges to order, or atoms to pair.", "The remaining notes are on the crystal's structure and ground state.", "A real form can lie above another if it is made at high pressure or temperature. DFT can also misrank two forms, as r²SCAN puts rutile above anatase, and hcp Co above bcc.", "Without a U, r²SCAN can turn an insulating sulfide or selenide with moments into a metal, as r²SCAN did GaV₄S₈ in our tests, though most such metals had no gap in HSE06 either.", "r²SCAN can give a metal moments that are too large, or that the real one lacks, and can choose the wrong order."], "caution": "Some of these results are doubtful; see the notes after them.", "structure": {"cell": {"a": 6.7, "c": 5.769}, "sites": [["Ba", "2c", "1/3", "2/3", 0.25], ["V", "2a", 0, 0, 0], ["S", "6h", 0.8374, 0.6748, 0.25]], "relaxed_in": "r²SCAN", "starting_structure": "a measured one from the Crystallography Open Database"}, "values": {"band_gap_eV": 0.0}, "ground_state": {"method": "r²SCAN", "program": "dft", "energy_above_hull_meV_per_atom": 44, "band_gap_eV": 0.0, "magnetic_order": "ferromagnetic"}, "notes_on_the_results": {"notes": ["It isn't counted as a half-metal in HSE06: the minority spin has a gap of 0.37 eV, but the Fermi level lies at or beyond its lower edge.", "HSE06's state is the lower of two that were found with the d or f orbitals filled differently, by 30 meV per atom.", "The remaining notes are on the crystal's structure and ground state.", "Another structure of this formula, a measured one (COD 1008375) in space group Cmc2_1, lies 29 meV per atom below the crystal.", "The V ions lie on a symmetry axis and, by a rough count from the net moment, may have their d level partly filled. Uniform strains that split it led to no clearly lower state, but no run started from a Jahn–Teller distortion that alternates from ion to ion. So r²SCAN could have missed a gap that needs such a distortion, or an order of the orbitals or charges."]}, "run_times": {"this_property": ["HSE06 single point with band energies, 2 runs (10 atoms, 80 k-points, bands at 7 k-points, spin-polarised): 3.2 to 3.8 min each on 16 vCPUs (AMD EPYC).", "PBEsol+U single point, 6 runs (10 atoms, 3×3×3 k-mesh, spin-polarised): 6 to 9 s each on 4 vCPUs (AMD EPYC), summing to 44 s.", "PBEsol+U search for the lowest filling of the orbitals (10 atoms, 3×3×3 k-mesh, spin-polarised, light settings): 15 s on 4 vCPUs (AMD EPYC).", "Together these used 1.9 vCPU-hours."]}}